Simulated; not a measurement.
{"formula": "CaIrAs", "space_group": "I4_1md", "property": "Bader charges", "method": {"name": "r²SCAN, with Bader's analysis of the density", "program": "our DFT code", "known_error": "In our tests on over 100 crystals, our DFT code's and VASP's mean charges of an element differed by 0.01 e in the median, and by about 0.3 e at most, in perchlorates, where our DFT code's match a calculation with all the electrons."}, "notes": ["A Bader charge is not an oxidation state: in a salt it's usually smaller, and in an alloy it also counts how the atoms share the space.", "Our own script averages the atoms' charges, and gives any maximum of the density on a bond between two like atoms of a non-metal or metalloid to those atoms.", "Electrons between the atoms, as in an electride, count as an atom's unless the density has a maximum there.", "The values leave out spin–orbit coupling."], "values": {"mean_charges_e": {"Ca": 1.45, "Ir": -1.03, "As": -0.42}, "mean_basin_volumes_Å3": {"Ca": 13.4, "Ir": 27.1, "As": 22.4}}, "structure": {"cell": {"a": 4.273, "c": 13.797}, "sites": [["Ca", "4a", 0, 0, 0], ["Ir", "4a", 0, 0, 0.4106], ["As", "4a", 0, 0, 0.5826]], "relaxed_in": "r²SCAN", "starting_structure": "a calculated one from the Alexandria database"}, "ground_state": {"method": "r²SCAN", "program": "our DFT code", "energy_above_hull_meV_per_atom": 27, "magnetic_order": "none"}, "run_times": {"this_property": ["Our DFT code, r²SCAN single point with Bader charges (6 atoms, 800 k-points): 31 s on 4 vCPUs (Intel Xeon)."]}}